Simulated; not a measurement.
{"formula": "Mg2C3", "space_group": "C2/m", "property": "effective masses", "method": {"name": "r²SCAN without spin–orbit coupling or phonons, as the bare bands' conductivity masses, averaged over each edge's carriers at 300 K", "program": "The DFT code and BoltzTraP2 26.3.1", "known_error": "In our tests against HSE06 with spin–orbit coupling, r²SCAN's mean masses were 8% off for the electrons of 12 semiconductors and 13% off for the holes of nine, which were mostly too light."}, "notes": ["A carrier's mass is the harmonic mean over directions.", "The distance to the next band is the least at one k-point, among the states within 0.1 eV of the edge.", "Coordinates of k are in the reciprocal axes of the conventional cell.", "The remaining notes are on the crystal's structure and ground state.", "The gap in r²SCAN is typically 20 to 30% too narrow, by our tests."], "caution": "The crystal's structure or ground state is in some doubt; see the notes after the results.", "structure": {"cell": {"a": 4.773, "b": 4.678, "c": 5.011, "beta": 104.31}, "sites": [["Mg", "4i", 0.3082, 0, 0.6984], ["C", "2a", 0, 0, 0], ["C", "4i", 0.1957, 0, 0.2386]], "relaxed_in": "r²SCAN", "starting_structure": "a calculated one from the Materials Cloud three-dimensional crystals database, as copied in the data set Massive Atomic Diversity"}, "values": {"electron_mass_mₑ": 0.36, "electron_masses_by_direction_mₑ": {"at 7° from the normal to the ab plane": 0.17, "along b": 0.56, "at 7° from a": 1.5}, "electron_density_of_states_mass_mₑ": 0.53, "effective_density_of_conduction_states_at_300_K_per_cm3": 9.7e+18, "conduction_bottom_at": "zone-boundary point k = (0, 1, 0)", "distance_to_the_next_conduction_band_eV": 0.49, "hole_mass_mₑ": 1.2, "hole_masses_by_direction_mₑ": {"at 27° from the normal to the ab plane": 0.59, "along b": 2.1, "at 27° from a": 4.1}, "hole_density_of_states_mass_mₑ": 2.2, "effective_density_of_valence_states_at_300_K_per_cm3": 8.4e+19, "valence_top_at": "zone-boundary point k = (0, 0, 0.5)", "distance_to_the_next_valence_band_eV": 0.39}, "ground_state": {"method": "r²SCAN", "program": "dft", "energy_above_hull_meV_per_atom": 112, "magnetic_order": "none"}, "notes_on_the_results": {"notes": ["The remaining notes are on the crystal's structure and ground state.", "Another structure of this formula, one from the Materials Project in space group Pnnm, lies 53 meV per atom below the crystal."]}, "run_times": {"this_property": ["r²SCAN single point with band energies, 5 runs (5 atoms, 192 k-points): from 4 s (bands at 303 k-points) to 6 s (bands at 277 k-points) on 4 vCPUs (AMD EPYC), summing to 23 s.", "BoltzTraP2, band interpolation and Boltzmann transport (5 atoms, 4 bands, 805 irreducible k-points): 26 s on 4 vCPUs (AMD EPYC).", "Together these used 3.3 vCPU-minutes."]}}